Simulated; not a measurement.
{"formula": "Sc8CO3N3", "space_group": "R-3m", "property": "relaxed structure and formation energy", "method": {"name": "r²SCAN", "program": "dft", "known_error": "On compounds other than oxides and halides in our tests, it missed measured formation enthalpies by 0.06 eV per atom and volumes by 1.6% on average. Its competing phases and elements may have used any of our builds. Put on one zero, their energies agreed within 0.13 meV per atom in nine of ten, but about one magnetic run in fifty ended in another state."}, "notes": ["A learned potential took the relaxation's first steps, and DFT finished it. No distortion of lower symmetry was looked for, except any that an order of spins or orbitals brings, so the crystal may be unstable against one.", "The hull is built from a list of measured and predicted phases of these elements, in the same method. Most of those were relaxed by a learned potential and then loosely by DFT, which in a few left the potential's cell as it was.", "In our tests the cohesive energies of 22 transition metals missed by 0.4 eV per atom on average, and a compound carries its elements' errors in proportion.", "The states at the Fermi level are averaged over about 0.1 eV.", "A label such as Sc1 counts that element's sites, in the structure's order.", "The formation energy is relative to hcp Sc (ferromagnetic in r²SCAN, unlike the real metal; the moments lower that metal by about 40 meV per Sc atom), graphite, O₂ molecules and N₂ molecules.", "Our list of phases has no other structure of this formula, so none was compared."], "values": {"formation_energy_eV_per_atom": -2.349, "energy_above_hull_meV_per_atom": 15, "cohesive_energy_eV_per_atom": 6.53, "band_gap_eV": 0.0, "states_at_fermi_level_per_eV_per_atom": 0.31, "unenhanced_sommerfeld_coefficient_mJ_per_K2_per_mol_of_atoms": 0.72, "density_g_per_cm3": 4.18, "volume_Å3_per_atom": 12.22, "magnetic_order": "none", "dimensions_of_bonding": 3, "is_polar": false, "nearest_neighbours_Å": {"Sc–C": 2.2, "Sc–N": 2.21, "Sc–O": 2.27}, "neighbours": {"Sc1": "3 N at 2.21 Å and 3 O at 2.30 Å [ScN₃O₃ octahedron]", "Sc2": "1 C at 2.20 Å, 2 N at 2.24 Å, 2 O at 2.27 Å and 12 Sc at 3.08 to 3.29 Å", "C": "6 Sc at 2.20 Å", "O": "6 Sc (4 at 2.27 and 2 at 2.30 Å)", "N": "6 Sc (2 at 2.21 and 4 at 2.24 Å)"}, "lowest_mixture_of_other_formulas": [{"formula": "Sc6CO3N2", "space_group": "C2/m", "share_of_atoms": 0.533, "formation_energy_eV_per_atom": -2.581, "structure_is_from": "Alexandria"}, {"formula": "Sc6CO2N3", "space_group": "C2/m", "share_of_atoms": 0.267, "formation_energy_eV_per_atom": -2.4, "structure_is_from": "Alexandria"}, {"formula": "Sc3ON2", "space_group": "Immm", "share_of_atoms": 0.133, "formation_energy_eV_per_atom": -2.604, "structure_is_from": "Alexandria"}, {"formula": "Sc", "share_of_atoms": 0.067}], "energy_above_that_mixture_meV_per_atom": 15}, "structure": {"cell": {"a": 6.368, "c": 15.657}, "sites": [["Sc", "6c", 0, 0, 0.2446], ["Sc", "18h", 0.1614, 0.8386, 0.0828], ["C", "3a", 0, 0, 0], ["O", "9e", 0.5, 0, 0], ["N", "9d", 0.5, 0, 0.5]], "relaxed_in": "r²SCAN", "before_relaxation": {"source": "a calculated one from the Alexandria database", "space_group": "R-3m", "cell": {"a": 6.401, "c": 15.733}, "sites": [["Sc", "6c", 0, 0, 0.2446], ["Sc", "18h", 0.1613, 0.8387, 0.0829], ["C", "3a", 0, 0, 0], ["O", "9e", 0.5, 0, 0], ["N", "9d", 0.5, 0, 0.5]]}}, "notes_on_the_results": {"notes": ["Through its 3 O and 3 N, Sc1 shares edges with 12 Sc, and corners with 6 Sc (Sc–N/O–Sc 180°). Through its 1 C, 2 O and 2 N, Sc2 shares edges with 8 Sc, and corners with 9 Sc (Sc–N/O/C–Sc 92 to 180°).", "The relaxed crystal is itself among the listed phases, one from Alexandria.", "No lower state came from starting with parallel spins."]}, "run_times": {"relaxation_and_ground_state": ["The learned potential PET-MAD, first guess at the structure, which DFT may not use (15 atoms): 18 s on 4 vCPUs (AMD EPYC).", "r²SCAN single point, 5 runs (15 atoms): from 9 s (6×6×6 k-mesh, light settings) to 19 s (8×8×8 k-mesh) on 4 vCPUs (AMD EPYC), summing to 75 s.", "r²SCAN relaxation (15 atoms, 6×6×6 k-mesh, 5 steps): 9 s on 16 vCPUs (AMD EPYC).", "r²SCAN single point with band energies (15 atoms, 6×6×6 k-mesh, bands at 162 k-points): 11 s on 16 vCPUs (AMD EPYC).", "Together these used 12 vCPU-minutes."]}}